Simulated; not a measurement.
{"formula": "V4GaAl3", "space_group": "C2/m", "property": "altermagnetism and spin splitting", "method": {"name": "r²SCAN", "program": "dft", "known_error": "Its classing of a given order agreed with a second analysis for all 137 antiferromagnets in our tests, so it is as sure as the calculated order and structure."}, "notes": ["In the calculated order, spins are opposed in all of the V2–V2 pairs at 2.68 Å and in all of the V1–V2 pairs at 2.69 Å. An element's sites are numbered as they come in the structure. The real crystal's pattern can be another.", "The remaining notes are on the crystal's structure and ground state.", "r²SCAN can give a metal moments that are too large, or that the real one lacks, and can choose the wrong order.", "r²SCAN's large moments on V made several metals' volumes over 5% too large in our tests."], "values": {"is_altermagnet": false, "largest_spin_moment_within_a_sphere_μB": 1.53}, "structure": {"cell": {"a": 9.071, "b": 3.489, "c": 8.168, "beta": 116.79}, "sites": [["V", "4i", 0.2499, 0, 0.3743], ["V", "4i", 0.2508, 0, 0.8761], ["Ga", "2a", 0, 0, 0], ["Al", "2c", 0, 0, 0.5], ["Al", "4i", 0.4996, 0, 0.7502]], "relaxed_in": "r²SCAN", "starting_structure": "a calculated one from the Alexandria database"}, "ground_state": {"method": "r²SCAN", "program": "dft", "energy_above_hull_meV_per_atom": 32, "magnetic_order": "antiferromagnetic"}, "notes_on_the_results": {"notes": ["It isn't an altermagnet, since an inversion takes one spin's atoms to the other's, which makes the two spins' bands the same at every k-point. None of the orders that were searched is one."]}}